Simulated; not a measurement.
{"formula": "BaCrF4", "space_group": "C2/m", "property": "electric field gradients and quadrupole couplings", "method": {"name": "r²SCAN+U (U = 1 eV on Cr)", "program": "dft", "known_error": "In our tests on 74 crystals, none a known magnet or with a U, 83 quadrupole couplings lay typically 10% from the measured ones, but small ones can be far off, and in four salts with nearly degenerate d orbitals Fe's Mössbauer splittings were mostly 1.6 to 3 times too large."}, "notes": ["The gradients are for atoms at rest. Vzz is the tensor's principal value of largest size. A coupling is the size of eQVzz/h, for the isotope's tabulated quadrupole moment Q (Stone, IAEA, INDC(NDS)-0833, 2021).", "The gradients are those of the magnetic state, whose order, uneven filling of the orbitals or slight distortion can give a site a gradient or an asymmetry that the structure's symmetry forbids. Where it makes a site's atoms differ, the largest is given. An NQR line leaves out the hyperfine field of that order, which would split it.", "The remaining notes are on the crystal's structure and ground state.", "In our tests on five chlorides and bromides, the gap in r²SCAN with a U was up to 1.5 eV too narrow. We have tested no fluoride, whose gap may be several eV too narrow.", "r²SCAN+U can choose the wrong magnetic order, or give one to a crystal that really has none."], "caution": "The crystal's structure or ground state is in some doubt; see the notes after the results.", "structure": {"cell": {"a": 6.344, "b": 6.127, "c": 5.572, "beta": 103.03}, "sites": [["Ba", "2a", 0, 0, 0], ["Cr", "2d", 0, 0.5, 0.5], ["F", "8j", 0.158, 0.2813, 0.7278]], "relaxed_in": "r²SCAN+U (U = 1 eV on Cr)", "starting_structure": "a calculated one from the Alexandria database"}, "values": {"sites": {"Ba": {"Vzz_1e21_V_per_m2": 2.48, "asymmetry": 0.34, "Vzz_axis": "along c", "isotope": "137Ba", "quadrupole_coupling_size_MHz": 14.1, "highest_NQR_line_MHz": 7.2}, "Cr": {"Vzz_1e21_V_per_m2": 2.85, "asymmetry": 0.51, "isotope": "53Cr", "quadrupole_coupling_size_MHz": 10.3, "highest_NQR_line_MHz": 5.39}, "F": {"Vzz_1e21_V_per_m2": 5.5, "asymmetry": 0.21}}}, "ground_state": {"method": "r²SCAN+U", "program": "dft", "energy_above_hull_meV_per_atom": 75, "magnetic_order": "ferromagnetic", "kind_of_order_is_decided_in_this_method": false}, "notes_on_the_results": {"notes": ["The remaining notes are on the crystal's structure and ground state.", "Another structure of this formula, one built by analogy with a form of SrCrF₄, in space group I4/mcm, lies 25 meV per atom below the crystal.", "The lowest calculated mixture of competing phases rests on the fitted energy of Cr, with which that metal's compounds are usually off by 0.1 eV for each of its atoms, and seldom by over 0.3. Alloys and other metal-rich compounds of Cr are left out in r²SCAN+U, and one of them might lower the mixture.", "The magnetic order is undecided, since the lowest states are too close to rank with confidence.", "The gap depends on the order: in r²SCAN+U and on the same k-points, another state, with opposed spins and no net moment, has a gap that is 0.21 eV wider.", "The electrons with a U may settle in several states, and this is the lowest that a search found in this cell."]}, "run_times": {"this_property": ["r²SCAN+U single point with electric field gradients (6 atoms, 384 k-points, spin-polarised): 42 s on 4 vCPUs (AMD EPYC)."]}}